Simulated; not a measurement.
{"step": "CH3N(C)CH2C(CH3)O* + O* → CH3N(C)CH2C(CH2)O* + OH*", "face": "Ni(111)", "about": "Part of a network of reactions for the thermal atomic layer deposition of Ni on itself. The slab was cut from the crystal at rev-vdW-DF2's lattice (a = 3.497 Å), and is 6.1 Å thick, with its lowest 50% of atoms held. It's a magnet in rev-vdW-DF2, with up to 0.7 μB on an atom, and the learned potentials that proposed its structures take no spin. In rev-vdW-DF2's tests of this slab with Cl, CO and an adatom, a finer k-mesh than the energies' moved an energy of adsorption by up to 0.01 eV (0.8%), a wider cell (where the site was the same) by 0.007 eV (0.4%), and more held layers by 0.01 eV (0.6%), where the percentages are of those energies' mean size. r²SCAN+rVV10 makes the clean slab a stronger magnet than rev-vdW-DF2 does (0.81 μB an atom against 0.65), and can stand apart on it: counted from CH₄ and H₂, it puts a C atom 0.48 eV higher, against at most 0.13 on the pure metals without spin.", "method": "Plane-wave PAW DFT in our DFT code. rev-vdW-DF2 made the structures and vibrations, from starts that learned potentials proposed, and r²SCAN+rVV10, optB88-vdW and RPBE are single points on those structures. optB88-vdW is close kin to rev-vdW-DF2, so their agreement shows little, and RPBE has no dispersion, so it binds large fragments too weakly. A star marks what is adsorbed. Each fragment is alone in its cell on a clean face, where a film that grows is crowded and rough. Energies are electronic, with no zero-point energy unless they say so. The slab is Ni64, with its lowest 32 atoms held, in a cell of 0.85 nm² by 25 Å, with a dipole correction. Its k-mesh is 2×2 shifted for structures and 3×3 shifted for energies, which are extrapolated from a Gaussian smearing of 0.2 eV. Each energy had a search for lower electronic states. rev-vdW-DF2's also tested for a magnet, and the other methods have spin only where it found one. Wavenumbers are with the slab held still, so by the reduced mass the stretch of a bond to one of its atoms is too low, by up to about half where that atom is much the lighter. Reactants and products are each at their lowest found, and apart, from runs that aren't among those timed here. Atoms count as bonded within 1.22 times the sum of their covalent radii plus 0.1 Å, and hollows of different stacking aren't told apart.", "search": "The learned potential PET-MAD began 18 scans and 40 guesses with the bonds half made, and refined the lowest, which it also tried at 24 other places. Another learned potential climbed from 32 copies of the lowest tops. DFT tried 4 of the lowest paths, and a lower one may exist. Moves between sites and conformers are taken to be faster than the step. One calculator jumped between all these structures, which is the likely cause of any warning on its trajectory's energy.", "known_errors": ["Against 15 barriers of small molecules on Ru, Rh, Ir and NiAl, derived from measurements (three are those of functionals that match molecular beams, one of them RPBE), the mean absolute error was 0.41 eV (46% of the mean size) in rev-vdW-DF2, 0.50 (55%) in r²SCAN+rVV10, 0.35 (39%) in optB88-vdW and 0.16 (18%) in RPBE. On average rev-vdW-DF2 put the 7 from the gas 0.56 eV (77%) too low, the 5 splittings on the surface 0.29 eV (31%) too low and the 3 recombinations 0.28 eV (22%) too high. In rev-vdW-DF2, 29 differences between them of over 0.2 eV (0.87 on average) were 58% off, and 86% had the right sign. So rev-vdW-DF2 missed our pass mark (0.2 eV and 25%, with differences under 50% off and 85% right in sign). RPBE met it. Trends between faces are barely tested. No measured case had a halogen, a precursor or a large ligand, or was on Mo or a silicide.", "A random 162 steps were searched again on PET-MAD alone, about three times as hard and from another seed. In rev-vdW-DF2 its top was over 0.1 eV lower (about 14% of a typical barrier) in 24, and that much higher in 11. Only 10 of the lower ones were converged saddles that lead to the products, and those were at most 0.5 eV lower.", "As a test of the program alone, VASP made r²SCAN+rVV10 single points on the same structures for 1099 steps of smaller fragments without spin. Its barriers differed from our DFT code's by a mean 0.004 eV (0.6% of their mean size), and by at most 0.03."], "outcome": "The top is a saddle that was converged on DFT's forces, with a negative curvature along its mode. DFT relaxations from its two sides gave the structures before and after it. Those could stop at 0.05 eV/Å, so either may be a shelf and no true minimum.", "top_above_the_reactants_eV": {"rev-vdW-DF2": 0.68, "r²SCAN+rVV10": 0.64, "optB88-vdW": 0.66, "RPBE": 0.51, "range": "0.17 eV, 27% of their mean size (0.04 eV without RPBE)"}, "reaction_energy_eV": {"rev-vdW-DF2": -0.16, "r²SCAN+rVV10": -0.44, "optB88-vdW": -0.08, "RPBE": -0.03, "range": "0.41 eV, 231% of their mean size (0.36 eV without RPBE)", "signs": "too near zero to tell"}, "rates": {"about": "By transition-state theory, at kT/h over the highest in free energy of the top and the two sides, with no tunnelling, diffusion or count of equivalent paths. Where two fragments meet, a constant is per site, and is to be multiplied by both coverages. The adsorbate's atoms vibrate harmonically on a rigid slab, with imaginary modes and those under 50 cm⁻¹ raised to that, which understates the entropy of what is loosely bound.", "°C": [200, 300, 400], "forward": {"rev-vdW-DF2_zero_point_change_to_the_top_eV": -0.12, "rev-vdW-DF2_prefactor_over_the_top_at_300_°C_per_s": "9.6e+12", "log10_rate_constant_per_s": {"rev-vdW-DF2": [7.0, 8.1, 8.8], "r²SCAN+rVV10": [7.5, 8.5, 9.2], "optB88-vdW": [7.2, 8.3, 9.0], "RPBE": [8.9, 9.6, 10.2], "range": [1.9, 1.5, 1.4], "range_without_RPBE": [0.5, 0.4, 0.4]}}, "backward": {"rev-vdW-DF2_zero_point_change_to_the_top_eV": -0.07, "rev-vdW-DF2_prefactor_over_the_top_at_300_°C_per_s": "6.8e+12", "log10_rate_constant_per_s": {"rev-vdW-DF2": [4.6, 6.0, 7.0], "r²SCAN+rVV10": [2.1, 4.0, 5.3], "optB88-vdW": [5.7, 7.0, 7.9], "RPBE": [7.9, 8.7, 9.3], "range": [5.8, 4.7, 4.0], "range_without_RPBE": [3.6, 3.0, 2.6]}}}, "in_rev-vdW-DF2": {"apart": {"CH3N(C)CH2C(CH3)O*": "C to 3 Ni; C to 1 Ni; O to 2 Ni", "O*": "O to 3 Ni", "CH3N(C)CH2C(CH2)O*": "C to 3 Ni; C to 1 Ni; C to 2 Ni; O to 1 Ni", "OH*": "O to 3 Ni"}, "along_the_path": {"before": {"eV_against_the_top_on_the_structures_mesh": -0.57, "parting_C11–H14_Å": 1.11, "forming_H14–O16_Å": 2.29, "bonded": "C to 3 Ni; O to 1 Ni; O to 3 Ni"}, "top": {"eV_against_the_top_on_the_structures_mesh": 0.0, "parting_C11–H14_Å": 1.48, "forming_H14–O16_Å": 1.16, "bonded": "C to 3 Ni; O to 1 Ni; O to 3 Ni"}, "after": {"eV_against_the_top_on_the_structures_mesh": -0.05, "parting_C11–H14_Å": 1.91, "forming_H14–O16_Å": 1.01, "bonded": "C to 3 Ni; O to 1 Ni; O to 3 Ni"}}, "at_the_top": {"bonds_to_the_slab_Å": {"C1–Ni(s)": [1.85, 1.85, 1.9], "O15–Ni(s)": [1.95], "O16–Ni(s)": [1.91, 1.91, 1.92]}, "own_bonds_Å": {"C1–N2": 1.34, "N2–C3": 1.46, "N2–C7": 1.47, "C7–C10": 1.54, "C10–C11": 1.4, "C10–O15": 1.28, "H14–O16": 1.16}, "bader_charge_e": -1.22, "bader_charges_e": {"C1": 0.1, "N2": -1.09, "C3": 0.33, "C7": 0.32, "C10": 0.75, "C11": -0.18, "O15": -1.12, "O16": -1.02}, "work_function_eV": {"clean": 5.33, "with_it": 4.04}, "d_band_centre_of_the_bonded_atoms_when_clean_eV": -1.46, "moment_of_the_cell_μB": {"clean": 41.45, "with_it": 40.01}, "largest_move_of_a_slab_atom_Å": 0.18, "wavenumbers_cm-1": "909i 69 86 102 130 168 233 239 241 272 323 344 366 392 417 469 510 568 606 663 666 819 858 901 943 1012 1062 1084 1149 1165 1189 1213 1276 1295 1357 1392 1405 1416 1428 1462 1531 2920 2923 2984 2990 3021 3031 3112", "structure_Å": "C1 0.00 0.00 1.23; N2 -0.19 -0.14 2.55; C3 -0.14 1.03 3.43; H4 0.20 0.72 4.42; H5 0.56 1.76 3.00; H6 -1.13 1.51 3.51; C7 -0.73 -1.41 3.06; H8 -0.21 -2.23 2.54; H9 -0.50 -1.46 4.14; C10 -2.24 -1.61 2.85; C11 -3.15 -0.73 3.46; H12 -4.19 -1.05 3.49; H13 -2.80 -0.12 4.29; H14 -3.36 0.18 2.31; O15 -2.63 -2.56 2.08; O16 -3.59 0.69 1.29; Ni(s) -1.12 -0.74 -0.05; Ni(s) 0.12 1.45 0.08; Ni(s) 1.34 -0.71 0.08; Ni(s) -2.35 -2.86 0.17; Ni(s) -4.89 1.45 0.10; Ni(s) -3.63 -0.72 0.00; Ni(s) -2.35 1.47 0.06"}}, "run_times": ["a search for a fragment's poses with the learned potential PET-MAD (79 atoms): 494 s on 16 vCPUs (AMD EPYC).", "a search for a step's saddles with the learned potential PET-MAD (80 atoms): 2,210 s on 16 vCPUs (AMD EPYC).", "rev-vdW-DF2 search for a saddle and its ends in our DFT code, with the learned potential PET-MAD choosing the steps, 2 runs (80 atoms): 1,334 to 2,336 s each on 16 vCPUs (Intel Xeon).", "rev-vdW-DF2 relaxation of a slab in our DFT code (64 atoms): 78 s on 16 vCPUs (AMD EPYC).", "rev-vdW-DF2 single point on a slab in our DFT code, with a search for lower electronic states, 3 runs (64 to 80 atoms): 123 to 281 s each on 16 vCPUs (AMD EPYC, Intel Xeon).", "r²SCAN+rVV10 single point on a slab in our DFT code, with a search for lower electronic states, 2 runs (64 to 80 atoms): 746 to 859 s each on 16 vCPUs (AMD EPYC, Intel Xeon).", "optB88-vdW single point on a slab in our DFT code, with a search for lower electronic states, 2 runs (64 to 80 atoms): 271 to 463 s each on 16 vCPUs (AMD EPYC, Intel Xeon).", "RPBE single point on a slab in our DFT code, with a search for lower electronic states, 2 runs (64 to 80 atoms): 187 to 241 s each on 16 vCPUs (Intel Xeon).", "searches for saddles and their ends with a learned potential, and not DFT (80 atoms): 14 s on one shared H100.", "rev-vdW-DF2 force constants of an adsorbate by finite differences in our DFT code, 3 runs (80 atoms): 705 to 1,636 s each on 16 vCPUs (AMD EPYC, Intel Xeon)."]}